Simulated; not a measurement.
{"formula": "BaPt2ZnGa", "space_group": "I-4m2", "property": "orbital make-up of the electronic states", "method": {"name": "r²SCAN, with Löwdin's projections of the states", "program": "our DFT code", "known_error": "In our tests on 61 crystals, our DFT code and VASP agreed within 0.05 eV on a centre and 1 point on a share nine times in ten, but another choice of orbitals often changes a share by 10 to 60% of itself, and typically moves a centre by 0.1 eV, or by 0.3 for an early metal's d and 0.7 for a metal's p."}, "notes": ["Our DFT code projects the states on free atoms' orbitals, made orthogonal by Löwdin's method, and our own script averages over energy, so counts and shares are approximate.", "A shell's centre is the mean energy of the middle 80% of its filled states, over all its element's atoms, and its marks are the means around their 10% and 90% points. Its count includes its share of the bonds, so a formally empty shell has one too.", "In our tests against measurement (in arXiv:1505.05245 and arXiv:2007.11150), r²SCAN put the d states of Zn and Cd 1.6 to 3.2 eV too high.", "Energies are from the Fermi level, and states are counted down to −12 eV, or −17 for Ba 5p, Zn 3d, Ga 4s and Ga 4p. A shell may have gaps between its marks, so its centre is a mean and needn't be a level. Weight in a distant band can pull a mark far out, and the centre too.", "Densities of states are of both spins, and are converged to about 5%, except beside narrow peaks and in dips. Those at the Fermi level are averaged over about 0.1 eV, so beside a steep edge they take in its tail.", "The rest of the states lies in shells that aren't named, such as most elements' outer s, or in no orbital, as between the atoms. Most metals' empty p shells aren't projected on, so their neighbours' counts and shares take in part of that weight.", "The empty d shell of Ba is projected on for the shares, and not for the counts.", "The d shell of Ba is wide enough to take in part of the neighbours' states, so its weight at the Fermi level can be too high.", "These states are calculated without spin–orbit coupling, which would split Ba 5p and Pt 5d."], "values": {"filled_shells": {"Ba 5p": {"electrons_per_atom": 6.0, "centre_eV": -13.28, "lower_mark_eV": -13.5, "upper_mark_eV": -12.2}, "Pt 5d": {"electrons_per_atom": 9.2, "centre_eV": -3.17, "lower_mark_eV": -4.6, "upper_mark_eV": -1.9}, "Zn 3d": {"electrons_per_atom": 10.0, "centre_eV": -7.33, "lower_mark_eV": -7.5, "upper_mark_eV": -6.8}, "Ga 4s": {"electrons_per_atom": 1.5, "centre_eV": -6.44, "lower_mark_eV": -8.5, "upper_mark_eV": -1.2}, "Ga 4p": {"electrons_per_atom": 2.3, "centre_eV": -3.56, "lower_mark_eV": -7.3, "upper_mark_eV": -0.4}}, "states_at_the_fermi_level_per_eV_per_atom": 0.44, "mean_states_per_eV_per_atom_in_ranges_from_the_fermi_level": {"−1.5 to 0 eV": 0.38, "−0.3 to 0 eV": 0.43, "0 to 0.3 eV": 0.45, "0 to 1.5 eV": 0.5}, "shares_at_the_fermi_level_percent": {"Ga 4p": 27, "Pt 5d": 24, "Ba 5d": 20, "Ga 4s": 4, "the rest": 26}, "states_at_the_fermi_level_per_eV_per_atom_of_its_element": {"Ba 5d": 0.43, "Pt 5d": 0.26, "Zn 3d": 0.007, "Ga 4s": 0.078, "Ga 4p": 0.59}}, "structure": {"cell": {"a": 4.38, "c": 10.999}, "sites": [["Ba", "2a", 0, 0, 0], ["Pt", "4e", 0, 0, 0.372], ["Zn", "2c", 0, 0.5, 0.25], ["Ga", "2d", 0, 0.5, 0.75]], "relaxed_in": "r²SCAN", "starting_structure": "a calculated one from the Alexandria database"}, "ground_state": {"method": "r²SCAN", "program": "our DFT code", "energy_above_hull_meV_per_atom": 48, "magnetic_order": "none"}, "notes_on_the_results": {"notes": ["Within 1.5 eV of the Fermi level the density of states, per eV and atom and averaged over about 0.1 eV, is highest (0.56) at +0.80 eV. Within 1.5 eV of the Fermi level it is lowest (0.33) at −0.80 eV."]}, "run_times": {"this_property": ["Our DFT code, r²SCAN single point with density of states, 2 runs (5 atoms, 9×9×9 k-mesh, 16×16×16 k-mesh for the density of states): 63 to 67 s each on 4 vCPUs (AMD EPYC).", "Of these, the runs added for the analysis of the shells (methods run: r²SCAN) used 4.2 vCPU-minutes.", "Of these, the runs added for the analysis of the Fermi level (methods run: r²SCAN) used 4.5 vCPU-minutes.", "A calculation may also rest on runs that weren't added for it."]}}